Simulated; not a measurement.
{"series": "Guests in place of Si at 0.0 and 4.9 Å in NiSi(111)", "what_changes": "the guest", "about": "These values are gathered from the members' own records, and the series may have further members that aren't given here. A pair of members is compared in the methods that have both. The methods disagree on it if two put it in opposite orders, each by more than any stated margin, and it's otherwise too close to tell if one is within that margin. Signs are counted likewise. A percentage is null where the mean size is within the margin. Agreement between methods doesn't show that they're right.", "quantities": [{"quantity": "the formation energy at the inner site, in eV", "methods_and_checks": ["Plane-wave PAW DFT in VASP 6.6.1, with its usual datasets at 450 eV. rev-vdW-DF2 made the structures, from the proposals of the learned potential PET-MAD. RPBE, BEEF-vdW and r²SCAN+rVV10 are single points on those, with all lengths scaled to each one's own lattice. The face is an ideal one, in a small cell with no other defect, and energies are electronic unless they say otherwise. The outer site is that element's outermost, and the inner one the deepest that was calculated on the same sublattice, each with its depth under the face's outermost atoms. B, C, N, O, P, S, the halogens, Ga, As, In and Sb are counted from their hydrides less H2, H from H2, Mn from its free atom, and the rest from their solids. Our check against measurements, mostly quoted ones, had only lone atoms in pure metals, with no halogen and only two on a lattice site. It added the interstitials' zero-point energies. For the deepest H's energy against the enthalpy of solution in the bulk, in 14 cases (H), rev-vdW-DF2 was off by a mean 0.11 eV (24% of their mean size), and by 21% in the changes between them, which met our mark. The first figure is 42% in RPBE, 52% in BEEF-vdW and 23% in r²SCAN+rVV10. For the face's state against the deepest, beside the enthalpy of segregation, in 15 cases (C, S, Si and H), rev-vdW-DF2 was off by a mean 0.29 eV (23% of their mean size), and by 56% in the changes between them, which missed our mark. The first figure is 25% in RPBE, 25% in BEEF-vdW and 30% in r²SCAN+rVV10. Those on a lattice site were off by 0.70 eV (50%) and 0.75 eV (79%), against measurements that we had marked beforehand as weak."], "members": [{"member": "H", "note": "At 0.0 Å the guest lies 1.9 Å off the site, at the side of the vacancy, whose own cost these energies include. At 4.9 Å the guest lies 0.9 Å off the site, at the side of the vacancy, whose own cost these energies include.", "rev-vdW-DF2": 1.67, "RPBE": 1.62, "BEEF-vdW": 1.67, "r²SCAN+rVV10": 1.62}, {"member": "B"}, {"member": "C", "note": "At 0.0 Å the guest lies 2.0 Å off the site, beside or over the vacancy, rather than in it. The state at 2.5 Å isn't the lowest that was found. A structure with one of the film's atoms moved by over 1.5 Å lies 0.13 eV lower, in rev-vdW-DF2 on the structures' mesh, and such structures weren't sought for themselves.", "rev-vdW-DF2": 4.21, "RPBE": 4.63, "BEEF-vdW": 4.4, "r²SCAN+rVV10": 4.51}, {"member": "N", "note": "At 0.0 Å the guest lies 2.4 Å off the site, beside or over the vacancy, rather than in it. The state at 2.5 Å isn't the lowest that was found. A structure with the guest over 2.4 Å from the site lies 0.58 eV lower, in rev-vdW-DF2 on the structures' mesh, and such structures weren't sought for themselves.", "rev-vdW-DF2": 3.84, "RPBE": 4.1, "BEEF-vdW": 3.78, "r²SCAN+rVV10": 4.04}, {"member": "O", "note": "At 0.0 Å the guest lies 2.3 Å off the site, beside or over the vacancy, rather than in it. At 4.9 Å the guest lies 1.0 Å off the site, beside or over the vacancy, rather than in it. The state at 2.5 Å has a whole plane of the film shifted sideways by 0.4 Å, so its energy may depend on the slab's size. The state at 2.5 Å isn't the lowest that was found. A structure with the guest over 2.4 Å from the site lies 1.63 eV lower, in rev-vdW-DF2 on the structures' mesh, and such structures weren't sought for themselves. The state at 4.9 Å has a whole plane of the film shifted sideways by 0.3 Å, so its energy may depend on the slab's size.", "rev-vdW-DF2": 2.98, "RPBE": 3.16, "BEEF-vdW": 2.84, "r²SCAN+rVV10": 3.06}, {"member": "F", "note": "At 0.0 Å the guest lies 2.3 Å off the site, beside or over the vacancy, rather than in it. The state at 0.0 Å isn't the lowest that was found. A structure with the guest over 2.4 Å from the site lies 0.55 eV lower, in rev-vdW-DF2 on the structures' mesh, and such structures weren't sought for themselves. The state at 0.3 Å isn't the lowest that was found. A structure with the guest over 2.4 Å from the site lies 0.98 eV lower, in rev-vdW-DF2 on the structures' mesh, and such structures weren't sought for themselves.", "rev-vdW-DF2": 2.71, "RPBE": 2.93, "BEEF-vdW": 2.61, "r²SCAN+rVV10": 2.66}, {"member": "Mg", "RPBE": 0.6, "r²SCAN+rVV10": 0.7}, {"member": "Al", "rev-vdW-DF2": -0.1, "RPBE": -0.1, "r²SCAN+rVV10": -0.06}, {"member": "P", "BEEF-vdW": 0.01, "r²SCAN+rVV10": -0.04}, {"member": "S"}, {"member": "Cl", "note": "The state at 0.0 Å isn't the lowest that was found. A structure with the guest over 2.4 Å from the site lies 0.34 eV lower, in rev-vdW-DF2 on the structures' mesh, and such structures weren't sought for themselves.", "rev-vdW-DF2": 2.92, "RPBE": 3.5, "BEEF-vdW": 3.13, "r²SCAN+rVV10": 3.19}, {"member": "Sc", "rev-vdW-DF2": 0.05, "RPBE": 0.1, "BEEF-vdW": -0.03, "r²SCAN+rVV10": 0.09}, {"member": "Ti", "RPBE": 0.5}, {"member": "Ni", "note": "At 0.0 Å the guest lies 1.2 Å off the site, beside or over the vacancy, rather than in it. The state at 0.0 Å has one of the film's atoms 1.5 Å off its site, so its energy includes that rearrangement. The state at 2.5 Å has a whole plane of the film shifted sideways by 0.3 Å, so its energy may depend on the slab's size. The state at 2.5 Å isn't the lowest that was found. A structure with one of the film's atoms moved by over 1.5 Å lies 0.51 eV lower, in rev-vdW-DF2 on the structures' mesh, and such structures weren't sought for themselves.", "rev-vdW-DF2": 1.45, "RPBE": 1.31, "BEEF-vdW": 1.26, "r²SCAN+rVV10": 1.58}, {"member": "Cu", "note": "The state at 2.5 Å may be a magnet, as its test with spin gave no usable energy.", "rev-vdW-DF2": 1.23, "RPBE": 1.13, "BEEF-vdW": 1.1, "r²SCAN+rVV10": 1.28}, {"member": "Zn"}, {"member": "Ga", "rev-vdW-DF2": -1.24, "RPBE": -0.9, "BEEF-vdW": -1.12, "r²SCAN+rVV10": -1.32}, {"member": "Ge"}, {"member": "As", "BEEF-vdW": -0.01, "r²SCAN+rVV10": 0.04}, {"member": "Br", "note": "The state at 0.0 Å isn't the lowest that was found. A structure with the guest over 2.4 Å from the site lies 0.06 eV lower, in rev-vdW-DF2 on the structures' mesh, and such structures weren't sought for themselves.", "rev-vdW-DF2": 3.02, "RPBE": 3.63, "BEEF-vdW": 3.27, "r²SCAN+rVV10": 3.42}, {"member": "Zr", "note": "The state at 2.5 Å has a whole plane of the film shifted sideways by 0.3 Å, so its energy may depend on the slab's size."}, {"member": "Nb", "note": "The state at 2.5 Å has a whole plane of the film shifted sideways by 0.3 Å, so its energy may depend on the slab's size.", "rev-vdW-DF2": 1.66, "RPBE": 1.55, "BEEF-vdW": 1.51, "r²SCAN+rVV10": 1.67}, {"member": "Mo", "note": "The state at 0.0 Å may be a magnet, as its test with spin gave no usable energy. The state at 0.0 Å has a whole plane of the film shifted sideways by 0.3 Å, so its energy may depend on the slab's size. The state at 0.0 Å isn't the lowest that was found. A structure with one of the film's atoms moved by over 1.5 Å lies 0.03 eV lower, in rev-vdW-DF2 on the structures' mesh, and such structures weren't sought for themselves. The state at 2.5 Å has a whole plane of the film shifted sideways by 0.3 Å, so its energy may depend on the slab's size.", "rev-vdW-DF2": 2.67, "RPBE": 2.53, "BEEF-vdW": 2.46, "r²SCAN+rVV10": 2.79}, {"member": "Ru", "note": "At 0.0 Å the guest lies 0.8 Å off the site, beside or over the vacancy, rather than in it. The state at 0.0 Å has a whole plane of the film shifted sideways by 0.4 Å, so its energy may depend on the slab's size. The state at 0.0 Å isn't the lowest that was found. A structure with one of the film's atoms moved by over 1.5 Å lies 0.31 eV lower, in rev-vdW-DF2 on the structures' mesh, and such structures weren't sought for themselves. The state at 0.3 Å has one of the film's atoms 1.4 Å off its site, so its energy includes that rearrangement. The state at 2.5 Å has a whole plane of the film shifted sideways by 0.3 Å, so its energy may depend on the slab's size.", "rev-vdW-DF2": 2.47, "RPBE": 2.26, "BEEF-vdW": 2.16, "r²SCAN+rVV10": 2.55}, {"member": "Rh", "note": "At 0.0 Å the guest lies 1.0 Å off the site, beside or over the vacancy, rather than in it. The state at 0.0 Å has one of the film's atoms 1.5 Å off its site, so its energy includes that rearrangement. The state at 0.3 Å has one of the film's atoms 1.5 Å off its site, so its energy includes that rearrangement.", "rev-vdW-DF2": 1.7, "RPBE": 1.5, "r²SCAN+rVV10": 1.77}, {"member": "Pd", "rev-vdW-DF2": 1.34, "RPBE": 1.2, "BEEF-vdW": 1.19, "r²SCAN+rVV10": 1.45}, {"member": "Ag", "rev-vdW-DF2": 1.87, "RPBE": 1.82, "BEEF-vdW": 1.84, "r²SCAN+rVV10": 2.01}, {"member": "In", "BEEF-vdW": -0.7}, {"member": "Sn", "rev-vdW-DF2": 1.21, "RPBE": 1.28, "BEEF-vdW": 1.24, "r²SCAN+rVV10": 1.3}, {"member": "Sb", "rev-vdW-DF2": -0.02, "BEEF-vdW": 0.07}, {"member": "I", "note": "At 0.0 Å the guest lies 0.8 Å off the site, beside or over the vacancy, rather than in it.", "rev-vdW-DF2": 3.27, "RPBE": 3.89, "BEEF-vdW": 3.5, "r²SCAN+rVV10": 3.77}, {"member": "Hf"}, {"member": "W", "note": "The state at 0.0 Å has a whole plane of the film shifted sideways by 0.3 Å, so its energy may depend on the slab's size. The state at 2.5 Å has a whole plane of the film shifted sideways by 0.3 Å, so its energy may depend on the slab's size.", "rev-vdW-DF2": 2.99, "RPBE": 2.86, "BEEF-vdW": 2.84, "r²SCAN+rVV10": 3.14}, {"member": "Ir", "note": "At 0.0 Å the guest lies 1.0 Å off the site, beside or over the vacancy, rather than in it. The state at 0.0 Å has one of the film's atoms 1.5 Å off its site, so its energy includes that rearrangement. The state at 2.5 Å has a whole plane of the film shifted sideways by 0.3 Å, so its energy may depend on the slab's size.", "rev-vdW-DF2": 2.1, "RPBE": 1.9, "BEEF-vdW": 1.84, "r²SCAN+rVV10": 2.17}, {"member": "Pt", "note": "At 0.0 Å the guest lies 0.8 Å off the site, beside or over the vacancy, rather than in it. The state at 0.0 Å has one of the film's atoms 1.5 Å off its site, so its energy includes that rearrangement. The state at 0.0 Å isn't the lowest that was found. A structure with one of the film's atoms moved by over 1.5 Å lies 0.23 eV lower, in rev-vdW-DF2 on the structures' mesh, and such structures weren't sought for themselves.", "rev-vdW-DF2": 1.4, "RPBE": 1.23, "BEEF-vdW": 1.22, "r²SCAN+rVV10": 1.49}]}, {"quantity": "the energy at the outer site over that at the inner, in eV", "methods_and_checks": ["Plane-wave PAW DFT in VASP 6.6.1, with its usual datasets at 450 eV. rev-vdW-DF2 made the structures, from the proposals of the learned potential PET-MAD. RPBE, BEEF-vdW and r²SCAN+rVV10 are single points on those, with all lengths scaled to each one's own lattice. The face is an ideal one, in a small cell with no other defect, and energies are electronic unless they say otherwise. The outer site is that element's outermost, and the inner one the deepest that was calculated on the same sublattice, each with its depth under the face's outermost atoms. B, C, N, O, P, S, the halogens, Ga, As, In and Sb are counted from their hydrides less H2, H from H2, Mn from its free atom, and the rest from their solids. Our check against measurements, mostly quoted ones, had only lone atoms in pure metals, with no halogen and only two on a lattice site. It added the interstitials' zero-point energies. For the deepest H's energy against the enthalpy of solution in the bulk, in 14 cases (H), rev-vdW-DF2 was off by a mean 0.11 eV (24% of their mean size), and by 21% in the changes between them, which met our mark. The first figure is 42% in RPBE, 52% in BEEF-vdW and 23% in r²SCAN+rVV10. For the face's state against the deepest, beside the enthalpy of segregation, in 15 cases (C, S, Si and H), rev-vdW-DF2 was off by a mean 0.29 eV (23% of their mean size), and by 56% in the changes between them, which missed our mark. The first figure is 25% in RPBE, 25% in BEEF-vdW and 30% in r²SCAN+rVV10. Those on a lattice site were off by 0.70 eV (50%) and 0.75 eV (79%), against measurements that we had marked beforehand as weak."], "members": [{"member": "H", "note": "At 0.0 Å the guest lies 1.9 Å off the site, at the side of the vacancy, whose own cost these energies include. At 4.9 Å the guest lies 0.9 Å off the site, at the side of the vacancy, whose own cost these energies include.", "rev-vdW-DF2": -0.94, "RPBE": -0.96, "BEEF-vdW": -1.02, "r²SCAN+rVV10": -0.97}, {"member": "B", "RPBE": -0.55}, {"member": "C", "note": "At 0.0 Å the guest lies 2.0 Å off the site, beside or over the vacancy, rather than in it. The state at 2.5 Å isn't the lowest that was found. A structure with one of the film's atoms moved by over 1.5 Å lies 0.13 eV lower, in rev-vdW-DF2 on the structures' mesh, and such structures weren't sought for themselves.", "rev-vdW-DF2": -0.78, "RPBE": -1.09, "BEEF-vdW": -1.11, "r²SCAN+rVV10": -0.93}, {"member": "N", "note": "At 0.0 Å the guest lies 2.4 Å off the site, beside or over the vacancy, rather than in it. The state at 2.5 Å isn't the lowest that was found. A structure with the guest over 2.4 Å from the site lies 0.58 eV lower, in rev-vdW-DF2 on the structures' mesh, and such structures weren't sought for themselves.", "rev-vdW-DF2": -2.38, "RPBE": -2.53, "BEEF-vdW": -2.51, "r²SCAN+rVV10": -2.54}, {"member": "O", "note": "At 0.0 Å the guest lies 2.3 Å off the site, beside or over the vacancy, rather than in it. At 4.9 Å the guest lies 1.0 Å off the site, beside or over the vacancy, rather than in it. The state at 2.5 Å has a whole plane of the film shifted sideways by 0.4 Å, so its energy may depend on the slab's size. The state at 2.5 Å isn't the lowest that was found. A structure with the guest over 2.4 Å from the site lies 1.63 eV lower, in rev-vdW-DF2 on the structures' mesh, and such structures weren't sought for themselves. The state at 4.9 Å has a whole plane of the film shifted sideways by 0.3 Å, so its energy may depend on the slab's size.", "rev-vdW-DF2": -2.56, "RPBE": -2.66, "BEEF-vdW": -2.61, "r²SCAN+rVV10": -2.69}, {"member": "F", "note": "At 0.0 Å the guest lies 2.3 Å off the site, beside or over the vacancy, rather than in it. The state at 0.0 Å isn't the lowest that was found. A structure with the guest over 2.4 Å from the site lies 0.55 eV lower, in rev-vdW-DF2 on the structures' mesh, and such structures weren't sought for themselves. The state at 0.3 Å isn't the lowest that was found. A structure with the guest over 2.4 Å from the site lies 0.98 eV lower, in rev-vdW-DF2 on the structures' mesh, and such structures weren't sought for themselves.", "rev-vdW-DF2": -2.58, "RPBE": -2.77, "BEEF-vdW": -2.66, "r²SCAN+rVV10": -2.66}, {"member": "Mg", "rev-vdW-DF2": -0.91, "RPBE": -0.78, "r²SCAN+rVV10": -0.98}, {"member": "Al", "rev-vdW-DF2": -0.06, "RPBE": 0.01, "BEEF-vdW": 0.0, "r²SCAN+rVV10": -0.06}, {"member": "P", "rev-vdW-DF2": -0.61, "RPBE": -0.68, "BEEF-vdW": -0.68, "r²SCAN+rVV10": -0.68}, {"member": "S", "rev-vdW-DF2": -1.54, "RPBE": -1.64, "BEEF-vdW": -1.64, "r²SCAN+rVV10": -1.7}, {"member": "Cl", "note": "The state at 0.0 Å isn't the lowest that was found. A structure with the guest over 2.4 Å from the site lies 0.34 eV lower, in rev-vdW-DF2 on the structures' mesh, and such structures weren't sought for themselves.", "rev-vdW-DF2": -2.67, "RPBE": -2.82, "BEEF-vdW": -2.85, "r²SCAN+rVV10": -2.91}, {"member": "Sc", "rev-vdW-DF2": -1.0, "RPBE": -0.98, "BEEF-vdW": -0.96, "r²SCAN+rVV10": -1.2}, {"member": "Ti", "rev-vdW-DF2": -0.31, "RPBE": -0.35, "BEEF-vdW": -0.35, "r²SCAN+rVV10": -0.4}, {"member": "Ni", "note": "At 0.0 Å the guest lies 1.2 Å off the site, beside or over the vacancy, rather than in it. The state at 0.0 Å has one of the film's atoms 1.5 Å off its site, so its energy includes that rearrangement. The state at 2.5 Å has a whole plane of the film shifted sideways by 0.3 Å, so its energy may depend on the slab's size. The state at 2.5 Å isn't the lowest that was found. A structure with one of the film's atoms moved by over 1.5 Å lies 0.51 eV lower, in rev-vdW-DF2 on the structures' mesh, and such structures weren't sought for themselves.", "rev-vdW-DF2": -0.61, "RPBE": -0.69, "BEEF-vdW": -0.73, "r²SCAN+rVV10": -0.68}, {"member": "Cu", "note": "The state at 2.5 Å may be a magnet, as its test with spin gave no usable energy.", "rev-vdW-DF2": -0.35, "RPBE": -0.4, "BEEF-vdW": -0.42, "r²SCAN+rVV10": -0.32}, {"member": "Zn", "RPBE": -0.5}, {"member": "Ga", "RPBE": -0.39, "r²SCAN+rVV10": -0.31}, {"member": "Ge", "rev-vdW-DF2": -0.62, "BEEF-vdW": -0.71}, {"member": "As", "rev-vdW-DF2": -1.2, "RPBE": -1.24, "BEEF-vdW": -1.27, "r²SCAN+rVV10": -1.3}, {"member": "Br", "note": "The state at 0.0 Å isn't the lowest that was found. A structure with the guest over 2.4 Å from the site lies 0.06 eV lower, in rev-vdW-DF2 on the structures' mesh, and such structures weren't sought for themselves.", "rev-vdW-DF2": -3.16, "RPBE": -3.27, "BEEF-vdW": -3.33, "r²SCAN+rVV10": -3.49}, {"member": "Zr", "note": "The state at 2.5 Å has a whole plane of the film shifted sideways by 0.3 Å, so its energy may depend on the slab's size.", "rev-vdW-DF2": -0.8, "RPBE": -0.79, "r²SCAN+rVV10": -1.02}, {"member": "Nb", "note": "The state at 2.5 Å has a whole plane of the film shifted sideways by 0.3 Å, so its energy may depend on the slab's size.", "RPBE": -0.41, "r²SCAN+rVV10": -0.48}, {"member": "Mo", "note": "The state at 0.0 Å may be a magnet, as its test with spin gave no usable energy. The state at 0.0 Å has a whole plane of the film shifted sideways by 0.3 Å, so its energy may depend on the slab's size. The state at 0.0 Å isn't the lowest that was found. A structure with one of the film's atoms moved by over 1.5 Å lies 0.03 eV lower, in rev-vdW-DF2 on the structures' mesh, and such structures weren't sought for themselves. The state at 2.5 Å has a whole plane of the film shifted sideways by 0.3 Å, so its energy may depend on the slab's size."}, {"member": "Ru", "note": "At 0.0 Å the guest lies 0.8 Å off the site, beside or over the vacancy, rather than in it. The state at 0.0 Å has a whole plane of the film shifted sideways by 0.4 Å, so its energy may depend on the slab's size. The state at 0.0 Å isn't the lowest that was found. A structure with one of the film's atoms moved by over 1.5 Å lies 0.31 eV lower, in rev-vdW-DF2 on the structures' mesh, and such structures weren't sought for themselves. The state at 0.3 Å has one of the film's atoms 1.4 Å off its site, so its energy includes that rearrangement. The state at 2.5 Å has a whole plane of the film shifted sideways by 0.3 Å, so its energy may depend on the slab's size.", "BEEF-vdW": -0.8, "r²SCAN+rVV10": -0.73}, {"member": "Rh", "note": "At 0.0 Å the guest lies 1.0 Å off the site, beside or over the vacancy, rather than in it. The state at 0.0 Å has one of the film's atoms 1.5 Å off its site, so its energy includes that rearrangement. The state at 0.3 Å has one of the film's atoms 1.5 Å off its site, so its energy includes that rearrangement.", "rev-vdW-DF2": -0.89, "RPBE": -1.02, "BEEF-vdW": -1.04, "r²SCAN+rVV10": -0.98}, {"member": "Pd", "RPBE": -0.86, "BEEF-vdW": -0.87, "r²SCAN+rVV10": -0.74}, {"member": "Ag", "RPBE": -1.23, "BEEF-vdW": -1.25, "r²SCAN+rVV10": -1.17}, {"member": "In", "rev-vdW-DF2": -1.25, "RPBE": -1.28, "BEEF-vdW": -1.35, "r²SCAN+rVV10": -1.21}, {"member": "Sn", "rev-vdW-DF2": -1.58, "RPBE": -1.58, "BEEF-vdW": -1.67, "r²SCAN+rVV10": -1.61}, {"member": "Sb", "rev-vdW-DF2": -2.07, "RPBE": -2.05, "BEEF-vdW": -2.09, "r²SCAN+rVV10": -2.24}, {"member": "I", "note": "At 0.0 Å the guest lies 0.8 Å off the site, beside or over the vacancy, rather than in it.", "rev-vdW-DF2": -3.84, "RPBE": -3.88, "BEEF-vdW": -3.93, "r²SCAN+rVV10": -4.24}, {"member": "Hf", "rev-vdW-DF2": -0.44, "BEEF-vdW": -0.37}, {"member": "W", "note": "The state at 0.0 Å has a whole plane of the film shifted sideways by 0.3 Å, so its energy may depend on the slab's size. The state at 2.5 Å has a whole plane of the film shifted sideways by 0.3 Å, so its energy may depend on the slab's size.", "rev-vdW-DF2": -0.1, "RPBE": -0.19, "BEEF-vdW": -0.17, "r²SCAN+rVV10": -0.19}, {"member": "Ir", "note": "At 0.0 Å the guest lies 1.0 Å off the site, beside or over the vacancy, rather than in it. The state at 0.0 Å has one of the film's atoms 1.5 Å off its site, so its energy includes that rearrangement. The state at 2.5 Å has a whole plane of the film shifted sideways by 0.3 Å, so its energy may depend on the slab's size.", "rev-vdW-DF2": -0.86, "RPBE": -1.03, "BEEF-vdW": -1.05, "r²SCAN+rVV10": -0.97}, {"member": "Pt", "note": "At 0.0 Å the guest lies 0.8 Å off the site, beside or over the vacancy, rather than in it. The state at 0.0 Å has one of the film's atoms 1.5 Å off its site, so its energy includes that rearrangement. The state at 0.0 Å isn't the lowest that was found. A structure with one of the film's atoms moved by over 1.5 Å lies 0.23 eV lower, in rev-vdW-DF2 on the structures' mesh, and such structures weren't sought for themselves.", "rev-vdW-DF2": -0.7, "RPBE": -0.86, "BEEF-vdW": -0.87, "r²SCAN+rVV10": -0.8}]}]}